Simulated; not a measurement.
{"formula": "BaLaTe2", "space_group": "R-3m", "property": "relaxed structure and formation energy", "method": {"name": "r²SCAN+rVV10", "program": "dft"}, "notes": ["A learned potential took the relaxation's first steps, and DFT finished it. No distortion of lower symmetry was looked for, except any that an order of spins or orbitals brings, so the crystal may be unstable against one.", "The values with spin–orbit coupling rest on a further run, with no atom moved. All the others leave it out.", "The hull is built from a list of measured and predicted phases of these elements, in the same method. Most of those were relaxed by a learned potential and then loosely by DFT, which in a few left the potential's cell as it was.", "The states at the Fermi level are averaged over about 0.1 eV.", "The formation energy is relative to bcc Ba, double hcp La and trigonal Te.", "Our list of phases has no other structure of this formula, so none was compared."], "values": {"formation_energy_eV_per_atom": -1.95, "energy_above_hull_meV_per_atom": 28, "cohesive_energy_eV_per_atom": 4.82, "band_gap_eV": 0.0, "states_at_fermi_level_per_eV_per_atom": 0.51, "unenhanced_sommerfeld_coefficient_mJ_per_K2_per_mol_of_atoms": 1.19, "density_g_per_cm3": 5.86, "volume_Å3_per_atom": 37.68, "magnetic_order": "none", "formation_energy_with_spin_orbit_eV_per_atom": -1.944, "band_gap_with_spin_orbit_eV": 0.0, "states_at_fermi_level_with_spin_orbit_per_eV_per_atom": 0.51, "dimensions_of_bonding": 3, "is_polar": false, "nearest_neighbours_Å": {"La–Te": 3.27, "Ba–Te": 3.45}, "neighbours": {"Ba": "6 Te at 3.45 Å [BaTe₆ octahedron, angles 86 to 94°]", "La": "6 Te at 3.27 Å [LaTe₆ octahedron]", "Te": "3 La at 3.27 Å and 3 Ba at 3.45 Å"}, "lowest_mixture_of_other_formulas": [{"formula": "BaTe", "space_group": "Fm-3m", "share_of_atoms": 0.5, "formation_energy_eV_per_atom": -2.114, "structure_is_from": "the Materials Project"}, {"formula": "LaTe", "space_group": "Fm-3m", "share_of_atoms": 0.5, "formation_energy_eV_per_atom": -1.842, "structure_is_from": "the Materials Project"}], "energy_above_that_mixture_meV_per_atom": 28}, "structure": {"cell": {"a": 4.698, "c": 23.656}, "sites": [["Ba", "3a", 0, 0, 0], ["La", "3b", 0, 0, 0.5], ["Te", "6c", 0, 0, 0.2435]], "relaxed_in": "r²SCAN+rVV10", "before_relaxation": {"source": "a calculated one from the Alexandria database", "space_group": "R-3m", "cell": {"a": 4.727, "c": 23.818}, "sites": [["Ba", "3a", 0, 0, 0], ["La", "3b", 0, 0, 0.5], ["Te", "6c", 0, 0, 0.2428]]}}, "notes_on_the_results": {"notes": ["Through its 6 Te, Ba shares edges with 6 Ba and 6 La, and corners with 6 La. Through its 6 Te, La shares edges with 6 Ba and 6 La, and corners with 6 Ba.", "The relaxed crystal is itself among the listed phases, one from Alexandria.", "No lower state came from starting with parallel or opposed spins."], "on_the_method": {"known_error": "On compounds with a large volume per atom in our tests, it missed measured formation enthalpies by 0.06 eV per atom and volumes by 1.7% on average. Its competing phases and elements may have used any of our builds. Put on one zero, their energies agreed within 0.13 meV per atom in nine of ten, but about one magnetic run in fifty ended in another state."}}, "run_times": {"relaxation_and_ground_state": ["The learned potential PET-MAD, first guess at the structure, which DFT may not use (4 atoms): 11 s on 4 vCPUs (AMD EPYC).", "r²SCAN+rVV10 single point, 6 runs: from 6 s (4 atoms, 64 k-points, spin-polarised) to 12 s (8 atoms, 128 k-points, spin-polarised, light settings) on 4 vCPUs (AMD EPYC), summing to 52 s.", "r²SCAN+rVV10 single point, 2 runs (8 atoms, 128 k-points, spin-polarised, light settings): 11 to 12 s each on 16 vCPUs (AMD EPYC).", "r²SCAN+rVV10 relaxation (4 atoms, 256 k-points, 5 steps): 11 s on 4 vCPUs (AMD EPYC).", "r²SCAN+rVV10 relaxation (4 atoms, 1,372 k-points, 4 steps): 14 s on 16 vCPUs (AMD EPYC).", "r²SCAN+rVV10 single point with band energies (4 atoms, 338 k-points, bands at 154 k-points): 15 s on 4 vCPUs (AMD EPYC).", "r²SCAN+rVV10 single point with density of states (4 atoms, 864 k-points): 14 s on 4 vCPUs (AMD EPYC).", "r²SCAN+rVV10+SOC single point with density of states (4 atoms, 864 k-points): 17 s on 16 vCPUs (AMD EPYC).", "Together these used 21 vCPU-minutes."]}}